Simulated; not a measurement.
{"formula": "Ba8ZrTi7O24", "space_group": "I4mm", "property": "shifts of the vibrations at Γ with pressure", "method": {"name": "harmonic modes at Γ, from force constants by perturbation theory in r²SCAN, in cells with 2% less and more volume, with the shape and atoms relaxed", "program": "The DFT code, with our own scripts for the modes and their slopes", "known_error": "In our tests on 14 insulators without moments, half of 62 measured slopes, all under 10 cm⁻¹ per GPa, were met within 0.4, and nine in ten within 1.1."}, "notes": ["A Grüneisen parameter is −d ln ν/d ln V, and a slope is that times the frequency over the bulk modulus, both at zero pressure and 0 K.", "A line whose frequency is imaginary or zero is given no shift.", "In our tests, two codes' Grüneisen parameters differed by up to 0.15 for lines above 170 cm⁻¹, and mostly by up to 0.4 for those from 90 to 150, and none under 90 was compared. For a line near 90 cm⁻¹ that pressure softens fast, they were −5.9 and −4.4.", "Polar modes are taken at their transverse frequencies.", "A negative frequency is an imaginary one.", "The remaining notes are on the crystal's structure and ground state.", "The gap in r²SCAN is typically 20 to 30% too narrow, by our tests."], "caution": "Some of these results are doubtful; see the notes after them.", "structure": {"cell": {"a": 8.01, "c": 16.438}, "sites": [["Ba", "8c", 0.2455, 0.2455, 0], ["Ba", "8c", 0.2481, 0.2481, 0.2528], ["Zr", "2a", 0, 0, 0.6266], ["Ti", "2a", 0, 0, 0.1312], ["Ti", "2a", 0, 0, 0.3795], ["Ti", "2a", 0, 0, 0.8773], ["Ti", "4b", 0, 0.5, 0.1321], ["Ti", "4b", 0, 0.5, 0.381], ["O", "2a", 0, 0, 0.2433], ["O", "2a", 0, 0, 0.4918], ["O", "2a", 0, 0, 0.7503], ["O", "2a", 0, 0, 0.9914], ["O", "4b", 0, 0.5, 0.2431], ["O", "4b", 0, 0.5, 0.4911], ["O", "8d", 0.2487, 0, 0.1222], ["O", "8d", 0.2489, 0, 0.3712], ["O", "8d", 0.2512, 0, 0.8719], ["O", "8d", 0.2592, 0, 0.6199]], "relaxed_in": "r²SCAN", "starting_structure": "an ordered model of a disordered alloy, made by putting other elements into a structure from the Materials Project or the Crystallography Open Database and relaxing it with the learned potential PET-OMat"}, "values": {"highest_mode_slope_cm-1_per_GPa": null, "highest_mode_gruneisen_parameter": null, "least_gruneisen_parameter_of_modes_from_50_cm-1": null, "modes": [{"frequency_cm-1": -181, "symmetry": "E", "allowed_in": "Raman and infrared", "gruneisen_parameter": null, "slope_cm-1_per_GPa": null, "kinetic_energy_and_motion": "Ti 52%, O 48%; stretches Ti–O"}, {"frequency_cm-1": -166, "symmetry": "E", "allowed_in": "Raman and infrared", "gruneisen_parameter": null, "slope_cm-1_per_GPa": null, "kinetic_energy_and_motion": "Ti 68%, O 32%; stretches Ti–O"}, {"frequency_cm-1": -146, "symmetry": "E", "allowed_in": "Raman and infrared", "gruneisen_parameter": null, "slope_cm-1_per_GPa": null, "kinetic_energy_and_motion": "Ti 80%, O 20%; stretches Ti–O"}, {"frequency_cm-1": 99, "symmetry": "E", "allowed_in": "Raman and infrared", "gruneisen_parameter": null, "slope_cm-1_per_GPa": null, "kinetic_energy_and_motion": "Ba 94%"}, {"frequency_cm-1": 99, "symmetry": "B2", "allowed_in": "Raman", "gruneisen_parameter": null, "slope_cm-1_per_GPa": null, "kinetic_energy_and_motion": "Ba 100%"}, {"frequency_cm-1": 100, "symmetry": "E", "allowed_in": "Raman and infrared", "gruneisen_parameter": null, "slope_cm-1_per_GPa": null, "kinetic_energy_and_motion": "Ba 95%"}, {"frequency_cm-1": 103, "symmetry": "A2", "allowed_in": "neither Raman nor infrared", "gruneisen_parameter": null, "slope_cm-1_per_GPa": null, "kinetic_energy_and_motion": "Ba 100%"}, {"frequency_cm-1": 105, "symmetry": "A2", "allowed_in": "neither Raman nor infrared", "gruneisen_parameter": null, "slope_cm-1_per_GPa": null, "kinetic_energy_and_motion": "Ba 100%"}, {"frequency_cm-1": 107, "symmetry": "E", "allowed_in": "Raman and infrared", "gruneisen_parameter": null, "slope_cm-1_per_GPa": null, "kinetic_energy_and_motion": "Ba 97%"}, {"frequency_cm-1": 108, "symmetry": "B2", "allowed_in": "Raman", "gruneisen_parameter": null, "slope_cm-1_per_GPa": null, "kinetic_energy_and_motion": "Ba 100%"}, {"frequency_cm-1": 109, "symmetry": "E", "allowed_in": "Raman and infrared", "gruneisen_parameter": null, "slope_cm-1_per_GPa": null, "kinetic_energy_and_motion": "Ba 92%"}, {"frequency_cm-1": 110, "symmetry": "B2", "allowed_in": "Raman", "gruneisen_parameter": null, "slope_cm-1_per_GPa": null, "kinetic_energy_and_motion": "Ba 100%"}, {"frequency_cm-1": 113, "symmetry": "A1", "allowed_in": "Raman and infrared", "gruneisen_parameter": null, "slope_cm-1_per_GPa": null, "kinetic_energy_and_motion": "Ba 75%"}, {"frequency_cm-1": 115, "symmetry": "B1", "allowed_in": "Raman", "gruneisen_parameter": null, "slope_cm-1_per_GPa": null, "kinetic_energy_and_motion": "Ba 81%"}, {"frequency_cm-1": 117, "symmetry": "B1", "allowed_in": "Raman", "gruneisen_parameter": null, "slope_cm-1_per_GPa": null, "kinetic_energy_and_motion": "Ba 81%"}, {"frequency_cm-1": 120, "symmetry": "A1", "allowed_in": "Raman and infrared", "gruneisen_parameter": null, "slope_cm-1_per_GPa": null, "kinetic_energy_and_motion": "Ba 87%"}, {"frequency_cm-1": 125, "symmetry": "B2", "allowed_in": "Raman", "gruneisen_parameter": null, "slope_cm-1_per_GPa": null, "kinetic_energy_and_motion": "Ba 100%"}, {"frequency_cm-1": 131, "symmetry": "E", "allowed_in": "Raman and infrared", "gruneisen_parameter": null, "slope_cm-1_per_GPa": null, "kinetic_energy_and_motion": "Ba 97%"}, {"frequency_cm-1": 147, "symmetry": "A1", "allowed_in": "Raman and infrared", "gruneisen_parameter": null, "slope_cm-1_per_GPa": null, "kinetic_energy_and_motion": "Ba 97%"}, {"frequency_cm-1": 159, "symmetry": "A2", "allowed_in": "neither Raman nor infrared", "gruneisen_parameter": null, "slope_cm-1_per_GPa": null, "kinetic_energy_and_motion": "O 100%"}, {"frequency_cm-1": 161, "symmetry": "A1", "allowed_in": "Raman and infrared", "gruneisen_parameter": null, "slope_cm-1_per_GPa": null, "kinetic_energy_and_motion": "Ba 42%, O 36%, Ti 18%"}, {"frequency_cm-1": 162, "symmetry": "E", "allowed_in": "Raman and infrared", "gruneisen_parameter": null, "slope_cm-1_per_GPa": null, "kinetic_energy_and_motion": "Zr 43%, Ti 23%, Ba 21%"}, {"frequency_cm-1": 170, "symmetry": "E", "allowed_in": "Raman and infrared", "gruneisen_parameter": null, "slope_cm-1_per_GPa": null, "kinetic_energy_and_motion": "O 95%"}, {"frequency_cm-1": 172, "symmetry": "E", "allowed_in": "Raman and infrared", "gruneisen_parameter": null, "slope_cm-1_per_GPa": null, "kinetic_energy_and_motion": "O 39%, Ti 31%, Ba 23%"}, {"frequency_cm-1": 192, "symmetry": "B1", "allowed_in": "Raman", "gruneisen_parameter": null, "slope_cm-1_per_GPa": null, "kinetic_energy_and_motion": "O 47%, Ti 36%, Ba 17%"}, {"frequency_cm-1": 195, "symmetry": "A2", "allowed_in": "neither Raman nor infrared", "gruneisen_parameter": null, "slope_cm-1_per_GPa": null, "kinetic_energy_and_motion": "O 100%"}, {"frequency_cm-1": 197, "symmetry": "A1", "allowed_in": "Raman and infrared", "gruneisen_parameter": null, "slope_cm-1_per_GPa": null, "kinetic_energy_and_motion": "Zr 35%, O 26%, Ba 21%"}, {"frequency_cm-1": 198, "symmetry": "E", "allowed_in": "Raman and infrared", "gruneisen_parameter": null, "slope_cm-1_per_GPa": null, "kinetic_energy_and_motion": "O 65%, Ti 25%"}, {"frequency_cm-1": 202, "symmetry": "B1", "allowed_in": "Raman", "gruneisen_parameter": null, "slope_cm-1_per_GPa": null, "kinetic_energy_and_motion": "O 46%, Ti 38%, Ba 16%"}, {"frequency_cm-1": 215, "symmetry": "A1", "allowed_in": "Raman and infrared", "gruneisen_parameter": null, "slope_cm-1_per_GPa": null, "kinetic_energy_and_motion": "Ti 52%, O 35%"}, {"frequency_cm-1": 223, "symmetry": "A1", "allowed_in": "Raman and infrared", "gruneisen_parameter": null, "slope_cm-1_per_GPa": null, "kinetic_energy_and_motion": "Ti 57%, O 41%"}, {"frequency_cm-1": 225, "symmetry": "A1", "allowed_in": "Raman and infrared", "gruneisen_parameter": null, "slope_cm-1_per_GPa": null, "kinetic_energy_and_motion": "O 46%, Ti 40%"}, {"frequency_cm-1": 225, "symmetry": "E", "allowed_in": "Raman and infrared", "gruneisen_parameter": null, "slope_cm-1_per_GPa": null, "kinetic_energy_and_motion": "O 89%"}, {"frequency_cm-1": 230, "symmetry": "E", "allowed_in": "Raman and infrared", "gruneisen_parameter": null, "slope_cm-1_per_GPa": null, "kinetic_energy_and_motion": "O 91%"}, {"frequency_cm-1": 250, "symmetry": "E", "allowed_in": "Raman and infrared", "gruneisen_parameter": null, "slope_cm-1_per_GPa": null, "kinetic_energy_and_motion": "O 85%"}, {"frequency_cm-1": 269, "symmetry": "E", "allowed_in": "Raman and infrared", "gruneisen_parameter": null, "slope_cm-1_per_GPa": null, "kinetic_energy_and_motion": "O 73%, Ti 22%"}, {"frequency_cm-1": 270, "symmetry": "A1", "allowed_in": "Raman and infrared", "gruneisen_parameter": null, "slope_cm-1_per_GPa": null, "kinetic_energy_and_motion": "Ti 52%, O 40%"}, {"frequency_cm-1": 277, "symmetry": "B1", "allowed_in": "Raman", "gruneisen_parameter": null, "slope_cm-1_per_GPa": null, "kinetic_energy_and_motion": "O 98%"}, {"frequency_cm-1": 280, "symmetry": "E", "allowed_in": "Raman and infrared", "gruneisen_parameter": null, "slope_cm-1_per_GPa": null, "kinetic_energy_and_motion": "O 81%"}, {"frequency_cm-1": 286, "symmetry": "E", "allowed_in": "Raman and infrared", "gruneisen_parameter": null, "slope_cm-1_per_GPa": null, "kinetic_energy_and_motion": "O 68%, Ti 30%"}, {"frequency_cm-1": 297, "symmetry": "E", "allowed_in": "Raman and infrared", "gruneisen_parameter": null, "slope_cm-1_per_GPa": null, "kinetic_energy_and_motion": "O 92%"}, {"frequency_cm-1": 300, "symmetry": "E", "allowed_in": "Raman and infrared", "gruneisen_parameter": null, "slope_cm-1_per_GPa": null, "kinetic_energy_and_motion": "O 94%"}, {"frequency_cm-1": 314, "symmetry": "A1", "allowed_in": "Raman and infrared", "gruneisen_parameter": null, "slope_cm-1_per_GPa": null, "kinetic_energy_and_motion": "O 51%, Ti 40%"}, {"frequency_cm-1": 316, "symmetry": "B1", "allowed_in": "Raman", "gruneisen_parameter": null, "slope_cm-1_per_GPa": null, "kinetic_energy_and_motion": "O 99%"}, {"frequency_cm-1": 320, "symmetry": "B2", "allowed_in": "Raman", "gruneisen_parameter": null, "slope_cm-1_per_GPa": null, "kinetic_energy_and_motion": "O 100%"}, {"frequency_cm-1": 325, "symmetry": "E", "allowed_in": "Raman and infrared", "gruneisen_parameter": null, "slope_cm-1_per_GPa": null, "kinetic_energy_and_motion": "O 98%"}, {"frequency_cm-1": 339, "symmetry": "A1", "allowed_in": "Raman and infrared", "gruneisen_parameter": null, "slope_cm-1_per_GPa": null, "kinetic_energy_and_motion": "O 60%, Ti 36%"}, {"frequency_cm-1": 340, "symmetry": "E", "allowed_in": "Raman and infrared", "gruneisen_parameter": null, "slope_cm-1_per_GPa": null, "kinetic_energy_and_motion": "O 95%"}, {"frequency_cm-1": 346, "symmetry": "A2", "allowed_in": "neither Raman nor infrared", "gruneisen_parameter": null, "slope_cm-1_per_GPa": null, "kinetic_energy_and_motion": "O 100%"}, {"frequency_cm-1": 346, "symmetry": "A2", "allowed_in": "neither Raman nor infrared", "gruneisen_parameter": null, "slope_cm-1_per_GPa": null, "kinetic_energy_and_motion": "O 100%"}, {"frequency_cm-1": 346, "symmetry": "B2", "allowed_in": "Raman", "gruneisen_parameter": null, "slope_cm-1_per_GPa": null, "kinetic_energy_and_motion": "O 100%"}, {"frequency_cm-1": 348, "symmetry": "B1", "allowed_in": "Raman", "gruneisen_parameter": null, "slope_cm-1_per_GPa": null, "kinetic_energy_and_motion": "O 81%, Ti 18%"}, {"frequency_cm-1": 354, "symmetry": "B1", "allowed_in": "Raman", "gruneisen_parameter": null, "slope_cm-1_per_GPa": null, "kinetic_energy_and_motion": "O 85%"}, {"frequency_cm-1": 357, "symmetry": "B1", "allowed_in": "Raman", "gruneisen_parameter": null, "slope_cm-1_per_GPa": null, "kinetic_energy_and_motion": "O 95%; stretches Ti–O"}, {"frequency_cm-1": 362, "symmetry": "A1", "allowed_in": "Raman and infrared", "gruneisen_parameter": null, "slope_cm-1_per_GPa": null, "kinetic_energy_and_motion": "O 73%, Ti 25%"}, {"frequency_cm-1": 386, "symmetry": "E", "allowed_in": "Raman and infrared", "gruneisen_parameter": null, "slope_cm-1_per_GPa": null, "kinetic_energy_and_motion": "O 69%, Ti 30%"}, {"frequency_cm-1": 387, "symmetry": "E", "allowed_in": "Raman and infrared", "gruneisen_parameter": null, "slope_cm-1_per_GPa": null, "kinetic_energy_and_motion": "Ti 57%, O 41%"}, {"frequency_cm-1": 396, "symmetry": "E", "allowed_in": "Raman and infrared", "gruneisen_parameter": null, "slope_cm-1_per_GPa": null, "kinetic_energy_and_motion": "O 71%, Ti 25%"}, {"frequency_cm-1": 410, "symmetry": "E", "allowed_in": "Raman and infrared", "gruneisen_parameter": null, "slope_cm-1_per_GPa": null, "kinetic_energy_and_motion": "O 88%"}, {"frequency_cm-1": 420, "symmetry": "E", "allowed_in": "Raman and infrared", "gruneisen_parameter": null, "slope_cm-1_per_GPa": null, "kinetic_energy_and_motion": "O 87%"}, {"frequency_cm-1": 423, "symmetry": "B1", "allowed_in": "Raman", "gruneisen_parameter": null, "slope_cm-1_per_GPa": null, "kinetic_energy_and_motion": "O 96%; stretches Ti–O"}, {"frequency_cm-1": 424, "symmetry": "E", "allowed_in": "Raman and infrared", "gruneisen_parameter": null, "slope_cm-1_per_GPa": null, "kinetic_energy_and_motion": "O 93%"}, {"frequency_cm-1": 431, "symmetry": "B2", "allowed_in": "Raman", "gruneisen_parameter": null, "slope_cm-1_per_GPa": null, "kinetic_energy_and_motion": "O 100%"}, {"frequency_cm-1": 437, "symmetry": "E", "allowed_in": "Raman and infrared", "gruneisen_parameter": null, "slope_cm-1_per_GPa": null, "kinetic_energy_and_motion": "Ti 61%, O 33%"}, {"frequency_cm-1": 452, "symmetry": "E", "allowed_in": "Raman and infrared", "gruneisen_parameter": null, "slope_cm-1_per_GPa": null, "kinetic_energy_and_motion": "O 95%; stretches Ti–O"}, {"frequency_cm-1": 466, "symmetry": "A1", "allowed_in": "Raman and infrared", "gruneisen_parameter": null, "slope_cm-1_per_GPa": null, "kinetic_energy_and_motion": "O 92%; stretches Ti–O"}, {"frequency_cm-1": 469, "symmetry": "B2", "allowed_in": "Raman", "gruneisen_parameter": null, "slope_cm-1_per_GPa": null, "kinetic_energy_and_motion": "O 100%"}, {"frequency_cm-1": 481, "symmetry": "A1", "allowed_in": "Raman and infrared", "gruneisen_parameter": null, "slope_cm-1_per_GPa": null, "kinetic_energy_and_motion": "O 81%, Ti 17%"}, {"frequency_cm-1": 493, "symmetry": "E", "allowed_in": "Raman and infrared", "gruneisen_parameter": null, "slope_cm-1_per_GPa": null, "kinetic_energy_and_motion": "O 96%; stretches Ti–O"}, {"frequency_cm-1": 494, "symmetry": "A1", "allowed_in": "Raman and infrared", "gruneisen_parameter": null, "slope_cm-1_per_GPa": null, "kinetic_energy_and_motion": "O 80%, Ti 20%; stretches Ti–O"}, {"frequency_cm-1": 499, "symmetry": "E", "allowed_in": "Raman and infrared", "gruneisen_parameter": null, "slope_cm-1_per_GPa": null, "kinetic_energy_and_motion": "O 63%, Ti 32%"}, {"frequency_cm-1": 504, "symmetry": "E", "allowed_in": "Raman and infrared", "gruneisen_parameter": null, "slope_cm-1_per_GPa": null, "kinetic_energy_and_motion": "O 59%, Ti 40%"}, {"frequency_cm-1": 524, "symmetry": "A1", "allowed_in": "Raman and infrared", "gruneisen_parameter": null, "slope_cm-1_per_GPa": null, "kinetic_energy_and_motion": "O 77%, Ti 23%; stretches Ti–O"}, {"frequency_cm-1": 538, "symmetry": "B1", "allowed_in": "Raman", "gruneisen_parameter": null, "slope_cm-1_per_GPa": null, "kinetic_energy_and_motion": "O 80%, Ti 19%; stretches Ti–O"}, {"frequency_cm-1": 547, "symmetry": "A1", "allowed_in": "Raman and infrared", "gruneisen_parameter": null, "slope_cm-1_per_GPa": null, "kinetic_energy_and_motion": "O 94%; stretches Ti–O"}, {"frequency_cm-1": 562, "symmetry": "A1", "allowed_in": "Raman and infrared", "gruneisen_parameter": null, "slope_cm-1_per_GPa": null, "kinetic_energy_and_motion": "O 75%, Ti 24%; stretches Ti–O"}, {"frequency_cm-1": 581, "symmetry": "B1", "allowed_in": "Raman", "gruneisen_parameter": null, "slope_cm-1_per_GPa": null, "kinetic_energy_and_motion": "O 79%, Ti 21%; stretches Ti–O"}, {"frequency_cm-1": 699, "symmetry": "A1", "allowed_in": "Raman and infrared", "gruneisen_parameter": null, "slope_cm-1_per_GPa": null, "kinetic_energy_and_motion": "O 95%; stretches Ti–O"}, {"frequency_cm-1": 703, "symmetry": "A1", "allowed_in": "Raman and infrared", "gruneisen_parameter": null, "slope_cm-1_per_GPa": null, "kinetic_energy_and_motion": "O 97%; stretches Ti–O"}, {"frequency_cm-1": 722, "symmetry": "B1", "allowed_in": "Raman", "gruneisen_parameter": null, "slope_cm-1_per_GPa": null, "kinetic_energy_and_motion": "O 91%; stretches Ti–O"}, {"frequency_cm-1": 735, "symmetry": "A1", "allowed_in": "Raman and infrared", "gruneisen_parameter": null, "slope_cm-1_per_GPa": null, "kinetic_energy_and_motion": "O 96%; stretches Ti–O"}, {"frequency_cm-1": 752, "symmetry": "B1", "allowed_in": "Raman", "gruneisen_parameter": null, "slope_cm-1_per_GPa": null, "kinetic_energy_and_motion": "O 95%; stretches Ti–O"}, {"frequency_cm-1": 760, "symmetry": "A1", "allowed_in": "Raman and infrared", "gruneisen_parameter": null, "slope_cm-1_per_GPa": null, "kinetic_energy_and_motion": "O 83%, Ti 16%; stretches Ti–O"}, {"frequency_cm-1": 801, "symmetry": "A1", "allowed_in": "Raman and infrared", "gruneisen_parameter": null, "slope_cm-1_per_GPa": null, "kinetic_energy_and_motion": "O 97%; stretches Ti–O"}], "bulk_modulus_GPa": 122, "percent_change_of_axes_for_1_percent_of_volume": {"a": 0.14, "c": 0.71}}, "ground_state": {"method": "r²SCAN", "program": "dft", "energy_above_hull_meV_per_atom": 5, "magnetic_order": "none"}, "notes_on_the_results": {"notes": ["The lines at 215 and 362 cm⁻¹ move too unevenly on the two sides to have a single slope. Squeezing and stretching give Grüneisen parameters of 0.45 and −0.79 at 215 cm⁻¹; 1.37 and 0.81 at 362 cm⁻¹. Any other figure for such a line is the mean of the two sides', and counts as no value.", "An imaginary frequency means that in r²SCAN the crystal would distort along that vibration. Moving the atoms along the vibration at 181i cm⁻¹ would lower the space group to Cm, or further, depending on how its components are combined.", "No shift counts as a value, since the structure is unstable as calculated.", "Its harmonic spectrum, by frozen waves, has a mode of 181i cm⁻¹ at Γ, so the crystal may distort at 0 K, and all of this is for the undistorted structure."]}, "run_times": {"this_property": ["r²SCAN relaxation in a fixed cell, 7 runs (40 atoms, 75 k-points): from 21 s (1 step) to 59 s (6 steps) on 16 vCPUs (AMD EPYC), summing to 4.9 min.", "r²SCAN DFPT Γ-point phonons with their ground state, 3 runs (40 atoms, 32 k-points): 3.5 to 4.0 min each on 16 vCPUs (AMD EPYC), summing to 11 min.", "Together these used 4.3 vCPU-hours."]}}